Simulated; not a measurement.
{"material": "amorphous Si₉₀Sr₁₀ oxide", "family": "silicate glasses and oxynitrides", "design": {"base": "Si", "second": "Sr", "second_percent": 10, "third": null, "third_percent": 0, "fourth": null, "fourth_percent": 0, "nitrogen": 0}, "nominal_atomic_percent": {"O": 65.52, "Si": 31.03, "Sr": 3.45}, "method": "One cell of this glass, which learned potentials quenched from the melt and DFT then relaxed. One cell's values scatter about the glass's. Springs kept the hot anions from pairing. So fast a quench leaves more disorder than a real glass has, and the composition may really crystallise or unmix. VASP then calculated the cells in r²SCAN+rVV10 at one k-point, without spin. A cell counts as relaxed if no force is over 0.15 eV/Å. A learned potential proposes how the ions follow a strain or a field, and directions in which it slides are pinned. That can leave one cell's modulus a fifth too high. The moduli are Voigt's averages, an upper bound. Neighbours are counted within 1.32 times the cation's usual distance to its three nearest anions, and their means are over the cations. The mean bond length averages each kind of bond's median. The formation energy is from the elements' crystals and molecules, whose runs had their own cutoff and k-meshes, with no correction. The electrons' responses are plain r²SCAN's. The spectrum is of independent electrons on a finer mesh, with the empty bands raised by HSE06's shift. Tauc's line is fitted where α is 30,000 to 200,000 per cm, and no gap is given where it ends well below the cells' lowest transitions. The index is at 633 nm, from ε∞ in a finite field, with that spectrum's dispersion.", "check_against_measurements": {"summary": "Against measurements on dense films and bulk glasses of oxides and oxynitrides, this method's mean error, and its root-mean-square error in a change, were: density 1% low and 5% (45 cases); Young's modulus 18% low and 21% (29 cases); index 1% high and 3% (34 cases); dielectric constant κ 3% low and 37% (76 cases); Tauc gap 13% low and 23% (31 cases, and 1 with no value). Over amorphous materials of all sorts, they were 1% high and 2% for 50 bond lengths, and 1% high and 13% for 53 coordination numbers. No formation energy or thermal conductivity was compared.", "properties": {"density": {"bar": "met", "least_change_taken_as_resolved": "12%"}, "Young's modulus": {"bar": "missed, with an error in a change of 21% (23% among films), against a bar of 11% and 64% for predicting no change", "least_change_taken_as_resolved": "26%"}, "refractive index": {"bar": "missed, with an error in a change of 4.1% among films, against a bar of 3.5% and 19% for predicting no change", "least_change_taken_as_resolved": "7%"}, "dielectric constant κ": {"bar": "missed, with an error in a change of 37% (45% among films), against a bar of 15% and 90% for predicting no change", "least_change_taken_as_resolved": "45%"}, "Tauc gap": {"bar": "missed, with an error in a change of 23%, against a bar of 9% and 39% for predicting no change", "least_change_taken_as_resolved": "26%"}, "mean bond length": {"bar": "missed, with an error in a change of 2.7% among films, against a bar of 2% and 22% for predicting no change", "least_change_taken_as_resolved": "4%"}, "mean coordination number": {"bar": "missed, with an error in a change of 13% (15% among films), against a bar of 10% and 69% for predicting no change", "least_change_taken_as_resolved": "17%"}}}, "atoms_in_the_cell": {"O": 65, "Si": 31, "Sr": 3}, "density_g_per_cm3": 2.567, "youngs_modulus_gpa": 74.261, "mean_coordination": 4.235, "mean_bond_length_angstrom": 1.762, "formation_energy_ev_per_atom": -2.999, "static_dielectric_constant": 4.741, "refractive_index": 1.517, "tauc_gap_ev": 7.211, "bulk_modulus_gpa": 46.353, "shear_modulus_gpa": 30.114, "electronic_dielectric_constant": 2.275, "hse06_gap_between_levels_at_gamma_ev": 5.518, "failures": [], "structure_from_the_learned_potential": {"cubic_cell_side_angstrom": 11.228, "positions_angstrom": {"O": [[10.866, 9.783, 0.024], [5.239, 5.419, 8.825], [9.458, 6.874, 8.607], [10.64, 4.928, 9.773], [1.237, 0.105, 9.232], [2.282, 7.82, 2.953], [7.319, 0.332, 2.013], [10.881, 4.634, 5.571], [6.112, 7.545, 1.906], [5.43, 5.56, 0.358], [9.934, 7.267, 11.086], [5.438, 5.473, 5.941], [7.543, 5.261, 7.575], [9.362, 4.892, 3.429], [2.69, 1.494, 10.986], [9.92, 0.061, 1.927], [9.682, 0.284, 6.465], [3.126, 6.077, 10.228], [9.632, 9.37, 4.981], [4.762, 7.908, 4.056], [10.778, 9.461, 7.422], [4.067, 3.674, 10.481], [8.072, 3.024, 1.813], [4.479, 3.375, 4.676], [0.691, 10.815, 5.264], [0.645, 4.137, 3.162], [4.983, 1.24, 6.236], [7.259, 9.424, 6.304], [6.983, 7.677, 8.171], [0.025, 1.079, 11.226], [8.579, 9.257, 1.099], [1.435, 10.885, 1.792], [2.296, 0.789, 7.011], [5.305, 11.14, 11.1], [10.324, 4.302, 1.102], [3.789, 10.912, 8.948], [10.598, 3.276, 7.679], [3.408, 5.744, 4.268], [7.502, 8.073, 4.051], [5.919, 9.962, 3.282], [5.754, 3.382, 7.376], [9.236, 2.584, 5.475], [5.72, 1.369, 8.934], [0.651, 2.206, 5.57], [2.261, 9.445, 7.583], [0.986, 2.744, 9.518], [1.838, 3.702, 0.828], [5.726, 5.228, 3.133], [7.736, 0.474, 4.606], [2.985, 6.985, 7.852], [0.185, 6.587, 3.952], [7.835, 5.574, 1.453], [8.666, 7.189, 6.171], [4.779, 8.71, 7.011], [4.231, 2.445, 1.559], [7.485, 1.408, 7.058], [8.349, 0.332, 10.894], [10.925, 8.285, 2.097], [5.359, 1.128, 3.652], [2.67, 8.023, 5.504], [0.796, 7.12, 9.475], [6.262, 10.095, 8.713], [2.898, 1.159, 4.558], [0.999, 6.091, 1.452], [1.539, 4.91, 8.301]], "Si": [[3.255, 7.358, 4.17], [10.65, 3.127, 6.069], [8.51, 1.186, 5.832], [8.539, 10.934, 1.107], [5.954, 4.955, 7.423], [2.406, 10.913, 8.173], [3.207, 8.304, 6.986], [10.034, 8.584, 0.784], [5.968, 1.818, 7.4], [8.305, 8.539, 5.369], [8.876, 4.356, 1.94], [5.275, 11.121, 9.535], [10.845, 5.072, 4.034], [4.402, 1.776, 4.803], [8.204, 6.735, 7.642], [0.644, 4.496, 1.57], [2.098, 6.287, 8.979], [4.817, 4.949, 4.481], [6.657, 0.175, 3.46], [0.064, 11.059, 1.082], [6.279, 8.99, 7.543], [6.111, 8.352, 3.303], [3.224, 2.909, 0.446], [10.599, 10.175, 6.044], [10.522, 6.556, 9.763], [1.262, 1.375, 10.264], [0.301, 3.985, 8.8], [6.284, 5.927, 1.722], [1.599, 0.904, 5.551], [4.508, 5.227, 10.278], [0.802, 7.23, 2.594]], "Sr": [[6.541, 2.107, 0.332], [3.714, 0.014, 1.744], [9.836, 10.868, 9.113]]}}, "structure_relaxed_by_dft": {"cubic_cell_side_angstrom": 11.203, "positions_angstrom": {"O": [[10.837, 9.79, 0.049], [5.235, 5.404, 8.798], [9.452, 6.829, 8.581], [10.642, 4.917, 9.793], [1.217, 0.077, 9.235], [2.298, 7.803, 2.9], [7.283, 0.366, 1.996], [10.843, 4.649, 5.582], [6.109, 7.531, 1.861], [5.422, 5.524, 0.348], [9.904, 7.277, 11.055], [5.438, 5.479, 5.917], [7.541, 5.225, 7.551], [9.348, 4.928, 3.42], [2.695, 1.472, 10.963], [9.879, 0.085, 1.946], [9.661, 0.278, 6.448], [3.122, 6.07, 10.202], [9.621, 9.349, 4.945], [4.768, 7.881, 4.018], [10.722, 9.415, 7.409], [4.044, 3.655, 10.44], [8.022, 3.021, 1.865], [4.493, 3.367, 4.661], [0.699, 10.791, 5.274], [0.644, 4.131, 3.175], [4.958, 1.22, 6.229], [7.254, 9.39, 6.263], [6.975, 7.648, 8.13], [0.029, 1.108, 0.033], [8.544, 9.263, 1.107], [1.428, 10.88, 1.829], [2.279, 0.808, 7.032], [5.318, 11.099, 11.094], [10.294, 4.252, 1.11], [3.776, 10.85, 8.955], [10.545, 3.283, 7.688], [3.403, 5.724, 4.24], [7.504, 8.015, 4.019], [5.943, 9.931, 3.268], [5.736, 3.371, 7.346], [9.191, 2.594, 5.477], [5.683, 1.361, 8.924], [0.627, 2.215, 5.588], [2.244, 9.427, 7.543], [0.994, 2.72, 9.488], [1.832, 3.68, 0.826], [5.733, 5.227, 3.118], [7.714, 0.487, 4.593], [2.982, 6.966, 7.811], [0.224, 6.588, 3.957], [7.834, 5.563, 1.421], [8.671, 7.156, 6.144], [4.77, 8.696, 6.974], [4.233, 2.434, 1.558], [7.459, 1.389, 7.06], [8.335, 0.367, 10.861], [10.89, 8.27, 2.101], [5.319, 1.101, 3.647], [2.671, 8.018, 5.457], [0.801, 7.115, 9.452], [6.259, 10.072, 8.678], [2.87, 1.178, 4.565], [0.974, 6.067, 1.441], [1.541, 4.893, 8.28]], "Si": [[3.258, 7.34, 4.13], [10.602, 3.142, 6.076], [8.484, 1.183, 5.83], [8.505, 10.942, 1.105], [5.946, 4.941, 7.393], [2.396, 10.878, 8.172], [3.197, 8.29, 6.947], [9.997, 8.583, 0.794], [5.938, 1.806, 7.391], [8.304, 8.5, 5.334], [8.852, 4.345, 1.951], [5.267, 11.078, 9.525], [10.829, 5.085, 4.044], [4.381, 1.772, 4.798], [8.2, 6.7, 7.613], [0.636, 4.467, 1.575], [2.099, 6.277, 8.948], [4.82, 4.943, 4.462], [6.639, 0.187, 3.446], [0.057, 11.062, 1.115], [6.272, 8.965, 7.505], [6.118, 8.323, 3.268], [3.219, 2.892, 0.444], [10.576, 10.14, 6.028], [10.507, 6.545, 9.751], [1.257, 1.36, 10.251], [0.304, 3.973, 8.797], [6.283, 5.91, 1.698], [1.583, 0.92, 5.568], [4.498, 5.206, 10.242], [0.807, 7.22, 2.578]], "Sr": [[6.518, 2.133, 0.319], [3.715, 11.196, 1.746], [9.794, 10.831, 9.081]]}}, "run_times": ["melt and quench on the learned potential PET-MAD-S 1.6, 3 runs (99 atoms): 7,955 to 8,727 s each on 4 vCPUs (AMD EPYC).", "r²SCAN+rVV10 relaxation in VASP, 6 runs (99 to 101 atoms): 446 to 952 s each on 16 vCPUs (AMD EPYC, Intel Xeon).", "r²SCAN response to a field in VASP, 4 runs (99 to 101 atoms): 874 to 2,498 s each on 16 vCPUs (AMD EPYC, Intel Xeon).", "r²SCAN response to a field in VASP (again, by damped steps, as the Born charges had missed their sum rule), 3 runs (99 to 101 atoms): 1,184 to 2,813 s each on 16 vCPUs (AMD EPYC, Intel Xeon).", "r²SCAN+rVV10 force constants in VASP, 4 runs (99 to 101 atoms): 388 to 1,274 s each on 16 vCPUs (AMD EPYC, Intel Xeon).", "r²SCAN+rVV10 elastic constants in VASP, 6 runs (99 to 101 atoms): 616 to 2,076 s each on 16 vCPUs (AMD EPYC, Intel Xeon).", "HSE06 levels in VASP, 4 runs (99 to 101 atoms): 151 to 203 s each on 16 vCPUs (AMD EPYC, Intel Xeon).", "r²SCAN optical spectrum in VASP, 4 runs (99 to 101 atoms): 432 to 809 s each on 16 vCPUs (AMD EPYC, Intel Xeon).", "melt and quench on the learned potential PET-MAD-S 1.6 (with VASP's single points, to correct its pressure), 3 runs (101 atoms): 6,397 to 6,821 s each on 4 vCPUs (AMD EPYC)."]}